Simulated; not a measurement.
{"formula": "La2NiAg", "space_group": "P4/mmm", "property": "Bader charges", "method": {"name": "r²SCAN, with Bader's analysis of the density", "program": "our DFT code", "known_error": "In our tests on over 100 crystals, our DFT code's and VASP's mean charges of an element differed by 0.01 e in the median, and by about 0.3 e at most, in perchlorates, where our DFT code's match a calculation with all the electrons."}, "notes": ["A Bader charge is not an oxidation state: in a salt it's usually smaller, and in an alloy it also counts how the atoms share the space.", "Our own script averages the atoms' charges, and gives any maximum of the density on a bond between two like atoms of a non-metal or metalloid to those atoms.", "Electrons between the atoms, as in an electride, count as an atom's unless the density has a maximum there."], "caution": "The crystal's structure or ground state is in some doubt; see the notes after the results.", "structure": {"cell": {"a": 3.621, "c": 7.552}, "sites": [["La", "2g", 0, 0, 0.2218], ["Ni", "1c", 0.5, 0.5, 0], ["Ag", "1d", 0.5, 0.5, 0.5]], "relaxed_in": "r²SCAN", "starting_structure": "a calculated one from the Alexandria database"}, "values": {"mean_charges_e": {"La": 1.21, "Ni": -1.34, "Ag": -1.09}, "mean_basin_volumes_Å3": {"La": 23.6, "Ni": 22.9, "Ag": 28.9}}, "ground_state": {"method": "r²SCAN", "program": "our DFT code", "energy_above_hull_meV_per_atom": 53, "magnetic_order": "none"}, "notes_on_the_results": {"notes": ["The remaining notes are on the crystal's structure and ground state.", "Another structure of this formula, one built by analogy with a form of La₂CoAg, in space group P2_1/m, lies 49 meV per atom below the crystal."]}, "run_times": {"this_property": ["Our DFT code, r²SCAN single point with Bader charges (4 atoms, 2,028 k-points): 31 s on 4 vCPUs (Intel Xeon)."]}}